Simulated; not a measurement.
{"formula": "RbAg2TaCl8", "space_group": "P-1", "property": "electric field gradients and quadrupole couplings", "method": {"name": "r²SCAN+rVV10", "program": "dft", "known_error": "In our tests on 74 crystals, 83 quadrupole couplings of various elements lay typically 10% from the measured ones, and within 25% four times in five, though small ones can be far off."}, "notes": ["The gradients are for atoms at rest. Vzz is the tensor's principal value of largest size. A coupling is the size of eQVzz/h, for the isotope's tabulated quadrupole moment Q (Stone, IAEA, INDC(NDS)-0833, 2021). A site's number counts its element's sites in the structure's order.", "Spin–orbit coupling is left out, which can move the gradients at and beside Ta. In our tests it moved some heavy elements' by next to nothing, and Bi's in Bi₂Se₃ by over half.", "The remaining notes are on the crystal's structure and ground state.", "r²SCAN+rVV10 puts Cu's and Ag's filled d levels too high, so such a compound's gap is typically 1 to 2 eV too narrow, and can close."], "caution": "The crystal's structure or ground state is in some doubt; see the notes after the results.", "structure": {"cell": {"a": 6.782, "b": 6.082, "c": 7.633, "alpha": 78.48, "beta": 81.85, "gamma": 86.95}, "sites": [["Rb", "1a", 0, 0, 0], ["Ag", "2i", 0.5158, 0.6169, 0.1792], ["Ta", "1g", 0, 0.5, 0.5], ["Cl", "2i", -0.0631, 0.5853, 0.7894], ["Cl", "2i", 0.199, 0.8178, 0.3965], ["Cl", "2i", 0.2857, 0.2829, 0.5824], ["Cl", "2i", 0.4303, 0.791, 0.8698]], "relaxed_in": "r²SCAN+rVV10", "starting_structure": "a calculated one from the Alexandria database"}, "values": {"sites": {"Rb": {"Vzz_1e21_V_per_m2": -5.39, "asymmetry": 0.54, "isotope": "87Rb", "quadrupole_coupling_size_MHz": 17.4, "highest_NQR_line_MHz": 9.12}, "Ag": {"Vzz_1e21_V_per_m2": 11.0, "asymmetry": 0.28}, "Ta": {"Vzz_1e21_V_per_m2": 5.76, "asymmetry": 0.08, "isotope": "181Ta", "quadrupole_coupling_size_MHz": 441, "highest_NQR_line_MHz": 94.5}, "Cl1": {"Vzz_1e21_V_per_m2": 7.82, "asymmetry": 0.08, "Vzz_axis": "towards a neighbouring Ta", "isotope": "35Cl", "quadrupole_coupling_size_MHz": 15.4, "highest_NQR_line_MHz": 7.73}, "Cl2": {"Vzz_1e21_V_per_m2": 6.62, "asymmetry": 0.47, "Vzz_axis": "towards a neighbouring Ta", "isotope": "35Cl", "quadrupole_coupling_size_MHz": 13.1, "highest_NQR_line_MHz": 6.78}, "Cl3": {"Vzz_1e21_V_per_m2": 8.81, "asymmetry": 0.36, "Vzz_axis": "at 19° to its shortest bond (to Ta)", "isotope": "35Cl", "quadrupole_coupling_size_MHz": 17.4, "highest_NQR_line_MHz": 8.88}, "Cl4": {"Vzz_1e21_V_per_m2": -7.39, "asymmetry": 0.11, "Vzz_axis": "at 89° to its shortest bond (to Ag)", "isotope": "35Cl", "quadrupole_coupling_size_MHz": 14.6, "highest_NQR_line_MHz": 7.32}}}, "ground_state": {"method": "r²SCAN+rVV10", "program": "dft", "energy_above_hull_meV_per_atom": 82, "magnetic_order": "none"}, "notes_on_the_results": {"notes": ["By Löwdin's projections, Cl1's p orbital along the axis of Vzz holds 1.71 electrons, and the two across it 1.84 each on average; Cl3's p orbital along the axis of Vzz holds 1.69 electrons, and the two across it 1.84 each on average; Cl4's p orbital along the axis of Vzz holds 1.96 electrons, and the two across it 1.85 each on average. These counts move charge from anions to cations, so they compare only between sites with like neighbours, and to about 0.03 electron. In our tests an imbalance of under 0.2 electron followed the gradient poorly.", "The remaining notes are on the crystal's structure and ground state.", "The crystal's relaxation moved far from the starting structure."]}, "run_times": {"this_property": ["r²SCAN+rVV10 single point with electric field gradients (12 atoms, 120 k-points): 21 s on 16 vCPUs (Intel Xeon).", "r²SCAN+rVV10 single point (12 atoms, 120 k-points): 18 s on 16 vCPUs (Intel Xeon).", "Together these used 10 vCPU-minutes."]}}